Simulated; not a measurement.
{"formula": "Mn2Ni3Pt2", "space_group": "C2/m", "property": "orbital make-up of the electronic states", "method": {"name": "r²SCAN, with Löwdin's projections of the states", "program": "our DFT code", "known_error": "In our tests on 61 crystals, our DFT code and VASP agreed within 0.05 eV on a centre and 1 point on a share nine times in ten, but another choice of orbitals often changes a share by 10 to 60% of itself, and typically moves a centre by 0.1 eV, or by 0.3 for an early metal's d and 0.7 for a metal's p."}, "notes": ["Our DFT code projects the states on free atoms' orbitals, made orthogonal by Löwdin's method, and our own script averages over energy, so counts and shares are approximate.", "A shell's centre is the mean energy of the middle 80% of its filled states, over all its element's atoms, and its marks are the means around their 10% and 90% points. Its count includes its share of the bonds, so a formally empty shell has one too.", "Energies are from the Fermi level, and states are counted down to −12 eV. A shell may have gaps between its marks, so its centre is a mean and needn't be a level. Weight in a distant band can pull a mark far out, and the centre too.", "Densities of states are of both spins, and are converged to about 5%, except beside narrow peaks and in dips. Those at the Fermi level are averaged over about 0.1 eV, so beside a steep edge they take in its tail.", "The rest of the states lies in shells that aren't named, such as most elements' outer s, or in no orbital, as between the atoms. Most metals' empty p shells aren't projected on, so their neighbours' counts and shares take in part of that weight.", "These states are calculated without spin–orbit coupling, which would split Pt 5d.", "The remaining notes are on the crystal's structure and ground state.", "r²SCAN can give a metal moments that are too large, or that the real one lacks, and can choose the wrong order."], "values": {"filled_shells": {"Mn 3d": {"electrons_per_atom": 5.5, "centre_eV": -3.08, "lower_mark_eV": -5.1, "upper_mark_eV": -1.1}, "Ni 3d": {"electrons_per_atom": 8.8, "centre_eV": -1.76, "lower_mark_eV": -3.9, "upper_mark_eV": -0.5}, "Pt 5d": {"electrons_per_atom": 9.1, "centre_eV": -3.88, "lower_mark_eV": -5.6, "upper_mark_eV": -1.1}}, "states_at_the_fermi_level_per_eV_per_atom": 0.73, "mean_states_per_eV_per_atom_in_ranges_from_the_fermi_level": {"−1.5 to 0 eV": 1.64, "−0.3 to 0 eV": 0.95, "0 to 0.3 eV": 0.67, "0 to 1.5 eV": 0.5}, "shares_at_the_fermi_level_percent": {"Ni 3d": 62, "Pt 5d": 16, "Mn 3d": 10, "the rest": 12}, "states_at_the_fermi_level_per_eV_per_atom_of_its_element": {"Mn 3d": 0.24, "Ni 3d": 1.06, "Pt 5d": 0.41}}, "structure": {"cell": {"a": 8.312, "b": 3.697, "c": 5.936, "beta": 98.2}, "sites": [["Mn", "4i", 0.2921, 0, 0.8493], ["Ni", "2a", 0, 0, 0], ["Ni", "4i", 0.1381, 0, 0.4304], ["Pt", "4i", 0.4232, 0, 0.281]], "relaxed_in": "r²SCAN", "starting_structure": "a calculated one from the Alexandria database"}, "ground_state": {"method": "r²SCAN", "program": "our DFT code", "energy_above_hull_meV_per_atom": 103, "magnetic_order": "antiferromagnetic"}, "notes_on_the_results": {"notes": ["Within 1.5 eV of the Fermi level the density of states, per eV and atom and averaged over about 0.1 eV, is highest (2.39) at −1.30 eV. Within 1.5 eV of the Fermi level it is lowest (0.37) at +0.90 eV."]}, "run_times": {"this_property": ["Our DFT code, r²SCAN single point with density of states (14 atoms, 300 k-points, 1,584-point k-mesh for the density of states, spin-polarised): 3.6 min on 16 vCPUs (AMD EPYC)."]}}